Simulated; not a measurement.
{"material": "amorphous Hf₆₅Si₂₂Y₁₃ oxide", "nominal_atomic_percent": {"Hf": 22.15, "O": 65.93, "Si": 7.5, "Y": 4.43}, "how_its_cells_were_made": "The learned potential PET-MAD-S 1.6 cooled 6 melts of about 99 atoms (starting temperature 3900 to 4500 K) at 85 to 99 K/ps, with its pressure corrected to DFT's, to 45% of their starting temperature, and then to 300 K in a few ps. VASP, in r²SCAN+rVV10 without spin, then relaxed each glass's atoms and volume at 0 K. Springs kept the hot anions from pairing. So fast a quench leaves more disorder than a real glass has, and the composition may really crystallise or unmix.", "cells": 6, "density": {"method": "The volume that VASP's r²SCAN+rVV10 gave after the learned potential's quench.", "known_error": "It was 4% from the measured density (root mean square) in 45 oxide glasses and dense films.", "g_per_cm3": 7.34}, "thermal_conductivity": {"method": "Calculated by the harmonic theory of Allen and Feldman, in r²SCAN+rVV10 without spin, by our plane-wave PAW DFT code. That relaxed each cell's atoms again at its volume, to 0.003 eV/Å, and found its force constants by perturbation theory, at 500 eV and Γ. They were interpolated to 4×4×4 wavevectors, with the long-ranged forces of the Born charges. A mode's diffusivity sums its couplings to the others by the heat flux, and we gave that sum's delta function a Gaussian's standard deviation of 1.2 meV, which is four spacings of the lower half of the modes. The modes have Bose–Einstein statistics, and the structure is frozen at every temperature. Anharmonicity, the long free paths of sound waves, any electrons' heat and a film's interfaces are left out.", "known_error": "It usually reads low, and it failed its check on films. For about 55 bulk oxide glasses at room temperature, it gave a median 0.8 of the measured value, and 0.65 to 1.1 for eight in ten. About a quarter of those were measured as diffusivities, which we multiplied by our own heat capacities. For 19 oxide and nitride films the median was 0.8 too, but that range was 0.5 to 1.6, and it predicted the changes between one laboratory's films no better than assuming none. In–Zn and In–Ga–Zn oxides read 0.45 to 0.75, and no oxide of Hf or Zr could be checked. Other temperatures are nearly unchecked, and the cold values can be much lower still, as Si₃N₄'s was at 100 K.", "numerical_tests": "In tests on three to fourteen oxide cells each, other k-points, a higher cutoff or HSE06 moved the value at 300 K by under 2%. Twice the atoms moved Al₂O₃'s by 2%, and SiO₂'s by −1 ± 8%. VASP's force constants, with our own sum, agreed within 3% in two cells.", "at_300_k_w_per_m_k": 0.728, "its_standard_error_over_the_cells": 0.01, "by_cell_at_300_k_w_per_m_k": {"1": 0.733, "2": 0.735, "3": 0.691, "4": 0.754, "5": 0.707, "6": 0.747}, "thermal_diffusivity_at_300_k_mm2_per_s": 0.308, "by_temperature_w_per_m_k": {"100 K": 0.366, "150 K": 0.502, "200 K": 0.602, "250 K": 0.675, "300 K": 0.728, "400 K": 0.795, "500 K": 0.833, "600 K": 0.856}}, "minimum_thermal_conductivity": {"method": "Cahill and Pohl's formula, for comparison, with the speeds of sound from Voigt's averages of VASP's r²SCAN+rVV10 elastic constants. For those a learned potential proposed how the ions follow a strain.", "known_error": "For about 75 oxides and nitrides, the value at 300 K was a median 1.0 times the measured one, and 0.7 to 1.6 for eight in ten. Such cells' Young's moduli average about a fifth under the measured ones, so the speeds are probably a tenth low.", "longitudinal_and_transverse_speeds_km_per_s": [4.79, 2.6], "at_300_k_w_per_m_k": 0.92, "at_high_temperature_w_per_m_k": 1.0}, "thermodynamics": {"method": "Our harmonic sums over the same r²SCAN+rVV10 modes of our DFT code, at constant volume.", "known_error": "They weren't checked against measurements. They leave out anharmonicity, expansion, the glass transition and the configurational entropy.", "heat_capacity_j_per_g_k": {"100 K": 0.134, "150 K": 0.2, "200 K": 0.252, "250 K": 0.292, "300 K": 0.322, "400 K": 0.363, "500 K": 0.387, "600 K": 0.402}, "vibrational_entropy_at_300_k_j_per_k_and_mole_of_atoms": 19.1, "zero_point_energy_mev_per_atom": 74.8}, "vibrations": {"method": "Our sums over the same harmonic r²SCAN+rVV10 modes and Allen–Feldman diffusivities of our DFT code, with the cells pooled. A participation ratio is 1 where all atoms share a mode's energy equally.", "known_error": "They weren't checked against measurements. In four cells of various glasses, VASP's wavenumbers agreed within about 5 cm⁻¹ (root mean square). So small a cell describes the lowest band poorly, and overstates a localised mode's participation ratio.", "columns": ["per cent of the modes", "their mean diffusivity in mm²/s", "per cent of the conductivity at 300 K", "their mean participation ratio at Γ", "per cent of the infrared intensity at Γ, by the Born charges of every cell"], "by_wavenumber_per_cm": {"0 to 100": [9.3, 0.526, 21.6, 0.22, 0.7], "100 to 200": [18.0, 0.345, 26.7, 0.3, 4.6], "200 to 300": [14.7, 0.249, 14.7, 0.35, 12.4], "300 to 400": [13.4, 0.275, 13.2, 0.34, 20.9], "400 to 500": [12.9, 0.272, 10.8, 0.32, 16.6], "500 to 600": [11.0, 0.253, 7.2, 0.29, 13.9], "600 to 700": [6.5, 0.259, 3.6, 0.22, 6.3], "700 to 800": [4.3, 0.155, 1.2, 0.14, 4.1], "800 to 900": [3.1, 0.078, 0.3, 0.07, 5.2], "900 to 1000": [4.1, 0.106, 0.4, 0.09, 8.1], "1000 to 1100": [2.4, 0.135, 0.2, 0.06, 6.3], "1100 to 1200": [0.2, 0.156, 0.0, 0.03, 0.4], "1200 to 1300": [0.1, 0.026, 0.0, 0.02, 0.5]}}, "dielectric_response": {"method": "Perturbation theory in r²SCAN+rVV10 by our DFT code, on a shifted 2×2×2 mesh, with the ions' part from the harmonic modes at Γ. One soft mode can dominate that part in a cell, so these are medians over every cell.", "known_error": "These weren't themselves checked against measurements. In 356 oxide cells both constants were a median 2% above those of a method in VASP, whose static constant erred by about 25% against measured oxides. That one was 1.6 to 1.8 times too high for five of nine films with much La or Zr, and only 0.4 to 0.6 of the four highest measured constants, those of Nb₂O₅, SrTa₂O₆, LaLuO₃ and a bismuth borate.", "electronic_dielectric_constant": 3.83, "static_dielectric_constant": 15.2, "mean_born_charges_e": {"Hf": 4.84, "O": -2.28, "Si": 3.45, "Y": 3.86}}, "run_times": ["r²SCAN+rVV10 relaxation, perturbation theory with a field and Allen–Feldman sums in our DFT code, 6 runs (97 to 102 atoms): 688 to 841 s each on 16 vCPUs (AMD EPYC)."]}